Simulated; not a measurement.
{"formula": "NbCuZnIn", "space_group": "Pmmm", "property": "optical response and colour of a metal", "method": {"name": "r²SCAN", "program": "dft", "known_error": "In our tests on 21 metals, its reflectance near 633 nm missed the measured one by 4 percentage points in the median, but by 19 to 28 in copper, TiN and AuAl₂, and in an earlier test by 38 in VN."}, "notes": ["The spectrum is that of independent particles, without local fields or spin–orbit coupling. The free electrons' damping isn't calculated, but taken as 0.1 eV. The transitions between bands are smeared by 0.1 eV, and their lifetimes, which would smooth peaks and dips, are left out.", "A reflectance is a flat surface's at normal incidence, and the colour is that of its mirror reflection in daylight. They and ε are means over polarisations. The film is free-standing and has that mean ε, and the sunlight is AM1.5G. The sphere is far smaller than the wavelength, and a value for a range is a mean over photon energy. The dip is the lowest clear local minimum from 390 to 750 nm, and its place is only rough.", "r²SCAN puts the filled d bands of Cu too high, so any transitions from them begin too low, in a true metal by some tenths of an eV.", "The lowest plasmon is taken as the first energy at which ε₁ rises through zero with an ε₂ under 2, or under 5 if that zero is sharp. The strongest peak of energy loss can lie far higher. Over 8 eV ε₁ often grazes zero, so the plasmon can be many eV wide, and another zero could have counted. Its energy hasn't been tested against measurement."], "values": {"unscreened_plasma_energy_of_free_electrons_eV": 4.18, "least_unscreened_plasma_energy_over_polarisations_eV": 3.96, "polarisation_of_plasmon_and_onset": "none, as they are those of the mean ε", "lowest_plasmon_eV": 14.14, "interband_onset_eV": null, "reflectance_percent": {"450 nm": 43, "550 nm": 41, "633 nm": 40, "650 nm": 40}, "permittivity_at_633_nm": {"ε1": 7.1, "ε2": 12}, "dip_in_reflectance": {"wavelength_nm": 660, "reflectance_percent": 40}, "interband_ε2": {"0.5 eV": 24, "0.75 eV": 26, "1 eV": 22, "1.25 eV": 15, "1.5 eV": 14, "2 eV": 12, "3 eV": 15, "5 eV": 12}, "colour_CIELAB": {"L*": 70, "a*": 0, "b*": -2, "C*": 2}, "sunlight_absorbed_by_an_opaque_piece_percent": 52, "daylight_through_a_10_nm_film_percent": 32, "width_of_hyperbolic_range_eV": 0.0, "absorption_of_a_small_sphere_in_water_um2_per_um3": {"400 to 700 nm": 12, "700 to 1350 nm": 7.9}, "mean_interband_ε2_from_800_to_2500_nm": 20}, "structure": {"cell": {"a": 3.946, "b": 3.978, "c": 4.114}, "sites": [["Nb", "1a", 0, 0, 0], ["Cu", "1d", 0.5, 0, 0.5], ["Zn", "1f", 0.5, 0.5, 0], ["In", "1g", 0, 0.5, 0.5]], "relaxed_in": "r²SCAN", "starting_structure": "a calculated one from the Alexandria database"}, "ground_state": {"method": "r²SCAN", "program": "dft", "energy_above_hull_meV_per_atom": 81, "magnetic_order": "none"}, "notes_on_the_results": {"notes": ["The free electrons' plasma energy is 4.18 eV (4.3 along a, 4.3 along b and 4.0 along c). The mean ε₁ first rises through zero at 1.26 eV, but with an ε₂ of 16 that is too damped to count as a plasmon. The lowest zero that is sharp, or has little loss, is the plasmon at 14.14 eV.", "Up to 8 eV, the mean ε₂ of the transitions between bands has local peaks of 26 at 0.8 eV, 15 at 3.0 eV and 15 at 5.6 eV. It is already over 1 at 0.3 eV, the lowest energy that is looked at, so no onset is given. A clear window, in which it stays under 1 just above the plasmon, is looked for only where the plasmon lies under 5 eV.", "At 633 nm, depending on the polarisation, it reflects 36% along a, 42% along b and 42% along c, a contrast of 7 points by the unrounded values.", "The absorption of a small sphere of it in water has no strong, clear peak between 0.5 and 5 eV, but rises to 35 μm² per μm³ by 5 eV. The sphere's plasmon needs ε₁ near −3.5 and a small ε₂.", "From 4.14 eV to 4.83 eV, ε₁ is negative for one polarisation and positive for another, and that is the widest of several such stretches. But to count as hyperbolic it has to be larger in size than ε₂ in both, and no such range is 0.05 eV wide. Within that stretch it comes nearest at 4.44 eV, where ε is 3.6 + 12i along a, −3.1 + 13i along b and 3.8 + 12i along c."]}, "run_times": {"this_property": ["r²SCAN single point with independent-particle optics (4 atoms, 896 k-points, 448-point k-mesh for the optics, 56 bands, k·p interpolation between the k-points): 82 s on 4 vCPUs (Intel Xeon)."]}}